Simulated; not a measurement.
{"formula": "C16H10N4O8Zn2", "space_group": "P2_1/c", "property": "surface energy and band edges", "of": {"face": "(0 1 0)", "terminations": ["Zn, with HO2 (out of C2HNO2) at 0.22 Å, N at 0.78 Å, C (out of C3H) at 0.99 Å, C (out of CH) at 1.14 Å, CH (out of C2H) at 1.27 Å, 2 O at 1.56 Å, 2 O at 1.69 Å, 2 C (out of C2H) at 1.95 Å, CH at 2.13 Å, C2H (out of C3H) at 2.33 Å, C2NO2 (out of C2HNO2) at 2.98 Å and Zn at 3.25 Å beneath it as cut", "H (out of C2HNO2), with N at 0.60 Å, C (out of C3H) at 0.81 Å, H (out of C2H) at 1.05 Å, C (out of C2H) at 1.78 Å, H (out of CH) at 1.97 Å, C2H (out of C3H) at 2.15 Å, C2N (out of C2HNO2) at 2.79 Å and H at 3.31 Å beneath it as cut"]}, "method": {"name": "r²SCAN+rVV10 on a slab", "program": "dft"}, "notes": ["The cut isn't flat, but goes round some atoms.", "The cut breaks 2.9 Zn–N (2.04 Å) and 1.9 Zn–O (2.10 Å) bonds per nm², besides 1.0 H···O (2.07 Å) hydrogen bonds, for the two new faces together.", "The slab's two sides differ, so its energy and stress are their means, and any pair of numbers is in the order of the terminations.", "The slab is bare and stoichiometric. A learned potential (PET-OMat) chose its cut and starting positions, from which r²SCAN+rVV10 relaxed it, with its middle held.", "The remaining notes are on the crystal's structure and ground state.", "The gap in r²SCAN+rVV10 is typically 20 to 30% too narrow, by our tests."], "caution": "Some of these results are doubtful; see the notes after them.", "structure": {"cell": {"a": 11.819, "b": 8.272, "c": 8.983, "beta": 102.09}, "sites": [["Zn", "4e", 0.1228, 0.0537, 0.1276], ["C", "4e", 0.0661, 0.192, 0.8243], ["C", "4e", 0.17, 0.213, 0.4169], ["C", "4e", 0.197, 0.7092, 0.0703], ["C", "4e", 0.3141, 0.6728, 0.7557], ["C", "4e", 0.3427, 0.6663, 0.2655], ["C", "4e", 0.4244, 0.5802, 0.3808], ["C", "4e", 0.4248, 0.0888, 0.8904], ["C", "4e", 0.5014, 0.6671, 0.4922], ["O", "4e", 0.0224, 0.2409, 0.6947], ["O", "4e", 0.0344, 0.0719, 0.893], ["O", "4e", 0.2033, 0.0936, 0.3523], ["O", "4e", 0.2127, 0.2425, 0.0504], ["N", "4e", 0.2228, 0.6477, 0.6357], ["N", "4e", 0.2673, 0.5946, 0.1455], ["H", "4e", 0.1298, 0.6864, -0.029], ["H", "4e", 0.2641, 0.0242, 0.6154], ["H", "4e", 0.35, 0.5753, 0.8294], ["H", "4e", 0.3664, 0.1606, 0.8065], ["H", "4e", 0.5034, 0.7021, -0.0132]], "relaxed_in": "r²SCAN+rVV10", "starting_structure": "a measured one from the Crystallography Open Database", "slab": {"atoms": 240, "thickness_A": 24.8, "surface_cell": {"a": 8.98, "b": 13.26, "gamma": 60.6}}}, "values": {"mean_surface_energy_J_per_m2": null, "ionisation_energy_eV": null, "electron_affinity_eV": null}, "ground_state": {"method": "r²SCAN+rVV10", "program": "dft", "energy_above_hull_meV_per_atom": 170, "magnetic_order": "none"}, "notes_on_the_results": {"notes": ["More than 3.5 Å below the face, neighbouring atoms move 0.8 Å against each other as the slab relaxes, so it may no longer be a piece of this crystal. So its figures are unreliable, and none is given as a value.", "The remaining notes are on the crystal's structure and ground state.", "Its volume ends 7% smaller and its cell's a ends 9% shorter than in the measured structure from which it began."], "on_the_method": {"known_error": "None applies, since it gives no value."}}, "run_times": {"this_property": ["The learned potential PET-OMat, first guess at the structure, which DFT may not use (80 atoms): 22 s on 4 vCPUs (Intel Xeon).", "The learned potential PET-OMat, screening and relaxations of candidate slabs, 6 runs: from 10 s (at most 128 atoms) to 16 min (at most 200 atoms, 5 faces) on 16 vCPUs (AMD EPYC), summing to 36 min.", "r²SCAN+rVV10 relaxation in a fixed cell, 5 runs (4 k-points, cell with vacuum): from 42 s (80 atoms, 16 steps) to 6.4 min (240 atoms, 27 steps) on 16 vCPUs (AMD EPYC), summing to 16 min.", "r²SCAN+rVV10 single point, 10 runs: from 9 s (80 atoms, 18 k-points) to 96 s (240 atoms, 6 k-points, cell with vacuum) on 16 vCPUs (AMD EPYC), summing to 6.7 min.", "r²SCAN+rVV10 single point with band energies, 4 runs: from 7 s (80 atoms, 12 k-points, bands at 1 k-point) to 3.9 min (240 atoms, 6 k-points, bands at 17 k-points, cell with vacuum) on 16 vCPUs (AMD EPYC), summing to 7.0 min.", "HSE06 single point with band energies (80 atoms, 12 k-points, bands at 1 k-point): 61 s on 32 vCPUs (Intel Xeon).", "HSE06 single point (160 atoms, 2 k-points, cell with vacuum): 89 s on 16 vCPUs (AMD EPYC).", "Together these used 18 vCPU-hours.", "These runs were for 3 cuts of its faces together."]}}